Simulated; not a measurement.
{"formula": "C18H30Ag6N4O18S2", "space_group": "P-1", "property": "effective masses", "method": {"name": "r²SCAN+rVV10 without spin–orbit coupling or phonons, as the bare bands' conductivity masses, averaged over each edge's carriers at 300 K", "program": "The DFT code and BoltzTraP2 26.3.1"}, "notes": ["A carrier's mass is the harmonic mean over directions.", "The distance to the next band is the least at one k-point, among the states within 0.1 eV of the edge.", "A density-of-states mass gives the effective density of states at 300 K, and can lie under the conductivity mass where a band isn't parabolic.", "Values are capped at 50 mₑ. A heavier mass is only rough, and the interpolation's noise can make it far too light.", "Coordinates of k are in the reciprocal axes of the conventional cell.", "The remaining notes are on the crystal's structure and ground state.", "r²SCAN+rVV10 puts Cu's and Ag's filled d levels too high, so such a compound's gap is typically 0.6 to 1.1 eV too narrow, and can close."], "caution": "Some of these results are doubtful; see the notes after them.", "structure": {"cell": {"a": 7.446, "b": 8.025, "c": 13.763, "alpha": 78.46, "beta": 73.64, "gamma": 71.24}, "sites": [["Ag", "1a", 0, 0, 0], ["Ag", "1f", 0.5, 0, 0.5], ["Ag", "2i", 0.044, 0.3315, 0.9159], ["Ag", "2i", 0.2442, 0.1223, 0.6761], ["C", "2i", 0.1716, 0.8541, 0.3183], ["C", "2i", 0.272, 0.4522, 0.4967], ["C", "2i", 0.3291, 0.3811, 0.4063], ["C", "2i", 0.3357, 0.8843, 0.3519], ["C", "2i", 0.3436, 0.7198, 0.0809], ["C", "2i", 0.3508, 0.5788, 0.6253], ["C", "2i", 0.4029, 0.508, 0.531], ["C", "2i", 0.4519, 0.3524, 0.9012], ["C", "2i", 0.4816, 0.634, 0.6551], ["O", "2i", 0.0179, 0.2465, 0.3433], ["O", "2i", 0.0623, 0.4388, 0.7176], ["O", "2i", 0.1233, 0.641, 0.8051], ["O", "2i", 0.2331, 0.9108, 0.8391], ["O", "2i", 0.2574, 0.6021, 0.0878], ["O", "2i", 0.2745, 0.8828, 0.0626], ["O", "2i", 0.3014, 0.9204, 0.4413], ["O", "2i", 0.3827, 0.2461, 0.1485], ["O", "2i", 0.4939, 0.8702, 0.2852], ["N", "2i", 0.0172, 0.1116, 0.6081], ["N", "2i", 0.3387, 0.2236, 0.9332], ["H", "2i", 0.0072, 0.1937, 0.5419], ["H", "2i", 0.052, 0.987, 0.5888], ["H", "2i", 0.1258, 0.4645, 0.5433], ["H", "2i", 0.1566, 0.9393, 0.2468], ["H", "2i", 0.1878, 0.8153, 0.8285], ["H", "2i", 0.2159, 0.7175, 0.301], ["H", "2i", 0.2278, 0.3383, 0.3808], ["H", "2i", 0.2861, 0.2172, 0.2077], ["H", "2i", 0.3681, 0.8558, 0.846], ["H", "2i", 0.3376, 0.3755, 0.1318], ["H", "2i", 0.3413, 0.1704, 1.0067], ["H", "2i", 0.375, 0.4697, 0.9404], ["H", "2i", 0.4052, 0.1225, 0.8894], ["H", "2i", 0.441, 0.6878, 0.7266], ["H", "2i", 0.4648, 0.3948, 0.8197], ["S", "2i", 0.1123, 0.6048, 0.7068]], "relaxed_in": "r²SCAN+rVV10", "starting_structure": "a measured one from the Crystallography Open Database"}, "values": {"electron_mass_mₑ": 7.8, "electron_masses_by_direction_mₑ": {"at 12° from a": 4.0, "at 14° from the normal to the ac plane": 7.5, "normal to the ab plane": "over 50"}, "electron_density_of_states_mass_mₑ": 5.4, "effective_density_of_conduction_states_at_300_K_per_cm3": 3.1e+20, "conduction_bottom_at": "zone-boundary point k = (0.5, 0.5, 0.5)", "distance_to_the_next_conduction_band_eV": 0.94, "hole_mass_mₑ": 3.9, "hole_masses_by_direction_mₑ": {"at 20° from the normal to the bc plane": 1.9, "at 11° from c": 4.1, "normal to the ac plane": "over 50"}, "hole_density_of_states_mass_mₑ": 4.7, "effective_density_of_valence_states_at_300_K_per_cm3": 2.5e+20, "valence_top_at": "zone-boundary point k = (0, 0.5, 0)", "distance_to_the_next_valence_band_eV": 0.04}, "ground_state": {"method": "r²SCAN+rVV10", "program": "dft", "energy_above_hull_meV_per_atom": 190, "magnetic_order": "none"}, "notes_on_the_results": {"notes": ["Electrons, whose edge lies at the zone-boundary point k = (0.5, 0.5, 0.5): 4.00 mₑ at 12° from a, 7.54 at 14° from the normal to the ac plane and 5300 normal to the ab plane, with a harmonic mean of 7.84. Their density-of-states mass, with all bands and valleys, is 5.36 mₑ. At the edge's own wavevector, the next band lies 1.03 eV higher. Among the states within 0.1 eV of the edge, that vertical distance falls to about 0.94 eV.", "Holes, whose edge lies at the zone-boundary point k = (0, 0.5, 0): 1.92 mₑ at 20° from the normal to the bc plane, 4.12 at 11° from c and 110 normal to the ac plane, with a harmonic mean of 3.88. Their density-of-states mass, with all bands and valleys, is 4.68 mₑ. At the edge's own wavevector, the next band lies 0.14 eV lower. Among the states within 0.1 eV of the edge, that vertical distance falls to about 0.04 eV.", "The remaining notes are on the crystal's structure and ground state.", "Its volume ends 5% smaller than in the measured structure from which it began."], "on_the_method": {"known_error": "We have no test on bands as narrow as its electrons' and holes', whose masses depend strongly on the functional, and whose real carriers often hop as small polarons."}}, "run_times": {"this_property": ["r²SCAN+rVV10 single point with band energies, 4 runs (78 atoms, 18 k-points): from 30 s (bands at 42 k-points) to 1.7 min (bands at 320 k-points) on 16 vCPUs (AMD EPYC), summing to 4.7 min.", "BoltzTraP2, band interpolation and Boltzmann transport (78 atoms, 5 bands, 251 irreducible k-points): 2 s on 4 vCPUs (Intel Xeon).", "Together these used 76 vCPU-minutes."]}}